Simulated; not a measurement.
{"formula": "PbMgNpO6", "space_group": "P-31c", "property": "band gap", "method": {"name": "HSE06, without phonons or spin–orbit coupling", "program": "dft", "known_error": "We have no test on such magnets, and in our tests on four magnetic dioxides of actinides HSE06 missed the measured gap by 0.3 eV on average."}, "notes": ["HSE06's band edges were sought on its k-mesh, at points where the ground state's bands lie at or near their edges, and where its own levels pointed to a narrower gap. So a place that symmetry doesn't fix is usually taken from those bands, and is only rough.", "Spin–orbit coupling, which is left out, splits a partly filled f shell, and may change this gap markedly.", "Coordinates of k are in the reciprocal axes of the conventional cell.", "The remaining notes are on the crystal's structure and ground state.", "A partly filled 5f shell has several states in r²SCAN, and a calculation can end in one that is up to 0.1 eV per atom above the lowest, with another gap and another ranking of the magnetic orders.", "The ground state's moments on neptunium are the spins alone, without the orbital moments that spin–orbit coupling brings. The real moments on neptunium, and their order, may be quite different, or they may vanish.", "r²SCAN puts the filled 5f levels of neptunium too high and the empty ones too low, so the real gap may be much wider than r²SCAN's, as it was by 1.5 to 2 eV in our tests of three dioxides.", "r²SCAN can choose the wrong magnetic order, or give one to a crystal that really has none."], "caution": "The crystal's structure or ground state is in some doubt; see the notes after the results.", "structure": {"cell": {"a": 5.343, "c": 9.314}, "sites": [["Pb", "2b", 0, 0, 0], ["Mg", "2c", "1/3", "2/3", 0.25], ["Np", "2d", "2/3", "1/3", 0.25], ["O", "12i", 0.0043, 0.3435, 0.6324]], "relaxed_in": "r²SCAN", "starting_structure": "a calculated one from the Alexandria database"}, "values": {"band_gap_eV": 2.62, "gap_type": "indirect", "valence_top_at": "M", "conduction_bottom_at": "Γ", "least_direct_gap_eV": 2.89, "least_direct_gap_at": "near k = (0.25, 0, 0)", "band_gap_with_spin_orbit_eV": null}, "ground_state": {"method": "r²SCAN", "program": "dft", "energy_above_hull_meV_per_atom": 66, "band_gap_eV": 1.04, "band_gap_with_spin_orbit_eV": 0.96, "magnetic_order": "antiferromagnetic", "kind_of_order_is_decided_in_this_method": false}, "notes_on_the_results": {"notes": ["HSE06 with spin–orbit coupling isn't set up here for magnets. The change that the coupling makes in r²SCAN would leave a gap of 2.54 eV, but what it does to this partly filled shell there needn't hold in HSE06.", "The remaining notes are on the crystal's structure and ground state.", "The magnetic order is undecided, since the lowest states are too close to rank with confidence."]}, "run_times": {"this_property": ["HSE06 single point with band energies, 2 runs (18 atoms, 48 k-points, bands at 3 k-points, spin-polarised): 4.5 to 4.7 min each on 16 vCPUs (Intel Xeon).", "PBEsol+U single point, 2 runs (18 atoms, 12 k-points, spin-polarised): 18 to 19 s each on 4 vCPUs (Intel Xeon).", "PBEsol+U search for the lowest filling of the orbitals (18 atoms, 12 k-points, spin-polarised, light settings): 14 s on 4 vCPUs (Intel Xeon).", "Together these used 2.5 vCPU-hours."]}}